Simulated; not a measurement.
{"defect": "a vacancy of Si", "passivant": "4 H", "place": "1.0 Å into the Si from interface 1, Si(001) under Si₄O₅N₂", "stack": "Si₄O₅N₂ on Si(001)", "series": ["H at one Si vacancy (at Si110, a vacancy of Si) in a stack of Si₄O₅N₂ on Si(001), by the number of passivating atoms"], "model": "The clean cell has 236 atoms and is 11.5 × 11.5 Å in the plane. It repeats 18 Å of Si and 11 Å of amorphous Si₄O₅N₂, with no vacuum. In the plane the Si has r²SCAN's lattice constant (a = 5.444 Å). The film is one small, fully bonded network of about 2.4 g/cm³, which stands in for the glass. The channel's atoms with one, two and three bonds to O or N number 4, 4 and 1 at interface 1, and 4, 5 and 3 at interface 2. The cell is one of 48 networks that were annealed by switching bonds under a model of springs, with six H atoms on chosen sorts of site. The learned potential PET-MAD relaxed the lowest, and r²SCAN chose among eight for a low energy, a clean gap, a small field in the channel and a usual density. The cell was aged until 47 anneals and pushes with PET-MAD proposed nothing that r²SCAN put 0.01 eV lower. r²SCAN then relaxed its atoms and its period. A real interface has many local structures, and this is only one.", "method": "Plane-wave PAW DFT in our DFT code, with waves that fade out about a cutoff of 510 eV and end at 561, the one k-point (¼, ¼, ¼) and 0.01 eV of Gaussian smearing. The meta-GGA r²SCAN and the screened hybrid HSE06 each relaxed all the atoms, at a fixed lattice. The learned potential PET-MAD, which knows no charge, relaxed 70 starts of the bare defect and 62 with the passivant, and proposed their forms. Rough neutral single points, and then the relaxed states' orbitals, suggested which charges could be stable with the Fermi level between about -1.6 and 2.7 eV on HSE06's scale below. No charge past ±4 was tried, nor past ±2 in a cell that differs from the clean one only by an O atom or an added H. This case is an exception, as its search went on to +6. r²SCAN relaxed the likeliest forms, and any that were built by rule, with the charge +2, +1, 0, −1, −2, −3 or −4 when bare and +6, +5, +4, +3, +2, +1 or 0 with the passivant. In each charge that the bare defect or the passivated one held, it also relaxed any new form among the lowest two that another learned potential found from those forms and 32 or more distortions. For the bare and the passivated defect that search had two rounds, whose starts and forms are counted together, repeats included. The second had more and other distortions, and handed up to twice as many forms to r²SCAN. HSE06 relaxed the lowest of them, and further starts. Each charge's lowest state was then solved again with a free spin and a search for lower electronic states. A charge counts only if it stays at the defect, and its periodic images are removed by this study's own solution of Komsa and Pasquarello's model for layered dielectrics. The single points are only of the charges that HSE06 holds. So small a cell can't show a shallow level. A layer's band edges are calculated apart, in the same functional on a k-mesh, and lined up by the potential at its inner atoms. They are the bulk material's, and lack a thin layer's confinement, though a monolayer's are those of the lone sheet. A crystal's have r²SCAN's shift from spin–orbit coupling, which nothing else has, and a glass's lie in the tails of its bands. No energy has vibrations or temperature.", "known_errors": "Against 10 measured activation energies of H₂'s reaction with dangling bonds and of the H's loss, with zero-point terms, HSE06 was 0.35 eV off on average (16% of their size). That missed our marks, but beat predicting no change between like cases. The others' mean misses were: HISS 0.36 eV (17%), r²SCAN 0.39 eV (18%). At the Si and Ge of a channel, its barriers counted from H₂ in the gas were on average 0.33 eV too low (21%), and its energies to free an H atom 0.48 eV too high (18%). Some of the measured barriers count from H₂ dissolved in the oxide, which could move that first error by 0.1 eV (6%) either way. Those are all in Si, SiGe, SiC or SiO₂, and no other material's, passivant's or step's energy was checked. r²SCAN's anharmonic X–H stretches were on average 2.6% from 12 measured ones, some of them on free surfaces. That failed our check, as it did no better between like cases than predicting no change. Against 10 measured levels of dangling bonds at Si and SiC under SiO₂, HSE06 was 0.58 eV off on average (28% of the gap). That failed our check, as it did no better between like cases than predicting no change. On Si its +1/0 levels were on average 0.31 eV too low (28%), and its 0/−1 levels 0.13 eV too high (12%). On SiC those of a C adatom over a second-layer C, which may not be the measured centre, were 2.01 eV too high (62%). Against 46 measured levels of main-group defects in bulk crystals, placed in the middle of such stacks' channels, HSE06 gave a value for 43, and was 0.13 eV off on average (7% of the gap). That missed our marks, but beat predicting no change between like cases. Against 24 measured levels of transition metals placed likewise, HSE06 was 0.18 eV off on average (13% of the gap). That passed our check. Against 9 measured levels in insulators, which are less surely assigned, HSE06 gave a value for 7, and was 0.54 eV off on average (8% of the insulator's calculated gap), mostly too low. That missed our marks, but beat predicting no change between like cases. Against 36 measured valence offsets at insulators, HSE06 was 0.73 eV off on average (36% of their size), mostly too low. That missed our marks, but beat predicting no change between like cases. HSE06's isotropic hyperfine couplings were a median of 22% from 9 measured ones. That missed our marks, but beat predicting no change between like cases. A 4×4 k-mesh moved r²SCAN's formation energies of seven defects by up to 0.03 eV (about 1%) in a stack on Si that is 12 Å wide, and a Si vacancy's by 0.18 eV (about 5%) in one of 11 Å. The search for forms had one round unless the method says two, and it can miss a lower one, above all in a glass. After one round, a harder search put some charge over 0.1 eV lower in r²SCAN in 18 of 70 random defects, by 0.55 eV on average (19% of those formation energies) and up to 1.3. After two, a third round did so in 8 of 50 others, by 0.47 eV on average (23% of those formation energies) and up to 1.0. A state with fewer than two unpaired electrons had our DFT code's light search for lower electronic states, and its standard one lowered none of 180 such states. In 139 defects, VASP's r²SCAN levels on the same structures differed by 0.02 eV on average (0.8% of the first layer's HSE06 gap). In 73 cases drawn at random, a wider search from another seed found a passivated form over 0.1 eV lower in r²SCAN for 21, by up to 3.44 eV (74% of its binding energy). In 69 cases, VASP's r²SCAN binding energy on the same structures differed by 0.03 eV on average (0.5%).", "notes": ["The lone interstitial: In HSE06's charge +1 it brings the new bonds Si75–H237 and Si84–H237. In HSE06's charge −1 it brings the new bond Si75–H237.", "At a level outside the gap of Si, one of the two charges would in time give its carrier to those bands. It stays at the defect here, since this thin cell's gap is wider or its own atoms hold it.", "Bare: In r²SCAN charge −1 lies 0.47 eV lower, by its relaxation alone, once the defect has moved to a site nearby, which isn't counted here.", "Bare: In r²SCAN charge −2 lies 0.80 eV lower, by its relaxation alone, once the defect has moved to a site nearby, which isn't counted here.", "Bare: In HSE06's charge +2 the defect's rebonding has left Si116 short of a bond, about 4 Å away and 1.1 Å into the Si from interface 1, Si(001) under Si₄O₅N₂. A carrier on such an atom counts as staying at the defect, but the place given and the model of the images don't follow it there. ", "With the passivant: In HSE06's charge +1 one of the stack's own H atoms has left its bond (Si112–H119), which makes another defect. Its energy and levels include that reaction.", "The interstitial H that some binding energies count from isn't at the named place in every charge. In HSE06 its charge −1 lies 7.4 Å into the Si.", "Bare: In a separate study of the same states, a cell of twice the area moved HSE06's level −1/−2 by -0.14 eV (12% of the gap). So the levels aren't converged to better than that."], "conventions": "Edges, levels and orbitals count from each functional's own valence edge of Si, where that layer comes nearest to the bare defect, though a lone interstitial inside that layer counts from the edge at its own place. A built-in field makes that edge vary with depth, which moves any energy that changes the charge. A binding energy is what it takes to remove the passivant, and a reaction energy is negative where passivation gives energy off. An energy at an edge or at mid-gap has the Fermi level there in Si, and each defect in its lowest held charge. Atoms keep their numbers in the clean stack, added ones follow those, and z runs across the layers. Each near atom is at its periodic image nearest the defect, so a bond may cross the cell's edge. An IAO charge is an atom's charge in our DFT code's intrinsic atomic orbitals.", "band_edges_eV": {"HSE06": {"Si": {"valence": 0.0, "conduction": 1.13}, "amorphous Si₄O₅N₂": {"valence": -2.5, "conduction": 3.51}}, "HISS": {"Si": {"valence": 0.0, "conduction": 1.41}, "amorphous Si₄O₅N₂": {"valence": -2.82, "conduction": 4.04}}, "TASK": {"Si": {"valence": 0.0, "conduction": 1.0}, "amorphous Si₄O₅N₂": {"valence": -2.38, "conduction": 4.25}}, "r²SCAN": {"Si": {"valence": 0.0, "conduction": 0.76}, "amorphous Si₄O₅N₂": {"valence": -2.1, "conduction": 2.94}}, "G₀W₀ from HSE06, in the bulk crystal, on HSE06's scale, with no like correction to the defect's levels": {"known_error": "G₀W₀'s edges aren't shown to be better than the hybrids'. It has no vertex terms or vibrations, its gap of Si is 1.41 eV, or 26% over the 1.12 measured at room temperature, and a start from r²SCAN made seven crystals' gaps 6 to 15% narrower.", "Si": {"valence": -0.55, "conduction": 0.86}}}, "binding_energy_eV": {"against 4 free H atoms": {"with both in charge +2": {"HSE06": 11.11, "HISS": 11.59, "r²SCAN": 10.96}, "with both in charge +1": {"HSE06": 10.47, "HISS": 10.77, "r²SCAN": 10.51}, "with both in charge 0": {"HSE06": 11.71, "HISS": 12.23, "r²SCAN": 11.79}, "at the valence edge": {"HSE06": 11.31, "HISS": 11.53, "r²SCAN": 11.62}, "at mid-gap": {"HSE06": 11.71, "HISS": 12.23, "r²SCAN": 11.79}, "at the conduction edge": {"HSE06": 11.71, "HISS": 12.23, "r²SCAN": 11.79}}, "against 4 separate atoms of interstitial H, as found at one place 5.5 Å into the Si": {"at the valence edge, where HSE06 gives that the charge +1": {"HSE06": 5.08, "r²SCAN": 5.93}, "at mid-gap, where HSE06 gives that the charge +1": {"HSE06": 7.73, "r²SCAN": 7.62}, "at the conduction edge, where HSE06 gives that the charge −1": {"HSE06": 7.64, "r²SCAN": 7.88}}}, "reaction_energy_at_mid-gap_eV": {"exchanging atoms with H₂ molecules": {"HSE06": -2.65, "HISS": -3.18, "r²SCAN": -2.46}}, "effect on the gap of Si": {"bare, it has a deep level in the gap; with the passivant, it is neutral across the gap": ["HSE06", "HISS", "TASK", "r²SCAN"]}, "lowest_held_charges_as_the_Fermi_level_rises_through_that_gap": {"bare": {"HSE06": ["+1", "0"], "HISS": ["+1", "0"], "TASK": ["+1", "0"], "r²SCAN": ["+1", "0"]}, "passivated": {"HSE06": ["0"], "HISS": ["0"], "TASK": ["0"], "r²SCAN": ["0"]}}, "charge_transition_levels_eV": {"bare": {"+2/+1": {"HSE06": -0.19, "HISS": -0.22, "TASK": -0.5, "r²SCAN": -0.28}, "+1/0": {"HSE06": 0.4, "HISS": 0.7, "TASK": 0.18, "r²SCAN": 0.17}, "0/−1": {"HSE06": 1.36, "HISS": 1.56, "TASK": 1.15, "r²SCAN": 1.06}}, "passivated": {"+2/+1, which are never the lowest together in HSE06": {"HSE06": 0.45, "HISS": 0.59, "TASK": 0.19, "r²SCAN": 0.18}, "+2/0": {"HSE06": -0.19, "HISS": -0.08, "TASK": -0.69, "r²SCAN": -0.47}, "+1/0, which are never the lowest together in HSE06": {"HSE06": -0.84, "HISS": -0.76, "TASK": -1.57, "r²SCAN": -1.11}}}, "agreement_of_the_functionals": {"spread_of_the_binding_energy_at_mid-gap": "0.52 eV, or 4% of HSE06's binding energy", "all_give_the_reaction_with_the_elements_one_sign": true}, "bare_at_mid-gap_in_HSE06": [{"charge": "0", "net_spin_moment_mu_B": 0, "atoms": [{"atom": "O224", "bonds_angstrom": {"Si169": 1.643, "Si101": 1.722}, "bond_angles_degrees": [173.1], "iao_charge": -0.89, "iao_charge_in_the_clean_stack": -0.91}, {"atom": "Si101", "bonds_angstrom": {"O224": 1.722, "Si116": 2.364, "Si91": 2.402, "Si92": 2.513}, "bond_angles_degrees": [86.6, 97.9, 102.7, 104.5, 115.5, 141.0], "iao_charge": 0.48, "iao_charge_in_the_clean_stack": -0.12}, {"atom": "Si102", "bonds_angstrom": {"Si95": 2.353, "Si94": 2.389, "Si111": 2.407}, "bond_angles_degrees": [90.7, 100.8, 112.0], "iao_charge": -0.28, "iao_charge_in_the_clean_stack": -0.08}, {"atom": "Si109", "bonds_angstrom": {"O222": 1.618, "H119": 1.667, "Si105": 2.356, "Si100": 2.357}, "bond_angles_degrees": [96.3, 96.5, 97.5, 111.9, 118.4, 125.5], "iao_charge": 0.79, "iao_charge_in_the_clean_stack": 0.55}], "distances_across_the_defect_angstrom": {"O224–Si101": 1.72, "O224–Si102": 3.25, "Si101–Si102": 3.4, "Si102–Si109": 4.55, "Si101–Si109": 4.57, "O224–Si109": 4.84}, "new_bonds_angstrom": {"Si101–O224": 1.72, "Si109–H119": 1.67}, "largest_move_of_a_host_atom_angstrom": {"within 5 Å": 0.97, "beyond": 0.33}, "localised_orbitals": [{"eV": 0.1, "spin": "both", "filling": 1.0, "share_on_the_near_atoms": 0.59, "largest_shares": {"Si102": 0.3, "Si101": 0.05, "Si111": 0.05}}], "included_correction_for_periodic_images_eV": 0.0}], "passivated_in_HSE06": [{"charge": "+2", "net_spin_moment_mu_B": 0, "atoms": [{"atom": "H237", "bonds_angstrom": {"N131": 1.045}, "iao_charge": 0.33}, {"atom": "H238", "bonds_angstrom": {"O224": 0.966}, "iao_charge": 0.39}, {"atom": "H239", "bonds_angstrom": {"Si102": 1.483}, "iao_charge": -0.13}, {"atom": "H240", "bonds_angstrom": {"Si101": 1.483}, "iao_charge": -0.12}, {"atom": "O224", "bonds_angstrom": {"H238": 0.966, "Si169": 1.642}, "bond_angles_degrees": [117.8], "iao_charge": -0.83, "iao_charge_in_the_clean_stack": -0.91}, {"atom": "Si101", "bonds_angstrom": {"H240": 1.483, "Si116": 2.301, "Si92": 2.304, "Si91": 2.343}, "bond_angles_degrees": [98.4, 99.7, 109.5, 113.0, 114.1, 120.4], "iao_charge": 0.04, "iao_charge_in_the_clean_stack": -0.12}, {"atom": "Si102", "bonds_angstrom": {"H239": 1.483, "Si111": 2.367, "Si95": 2.381, "Si94": 2.381}, "bond_angles_degrees": [98.2, 105.6, 106.9, 107.1, 111.8, 125.4], "iao_charge": 0.09, "iao_charge_in_the_clean_stack": -0.08}, {"atom": "Si109", "bonds_angstrom": {"O222": 1.62, "H119": 1.669, "Si105": 2.357, "Si100": 2.393}, "bond_angles_degrees": [93.9, 98.4, 99.1, 111.7, 117.1, 126.7], "iao_charge": 0.8, "iao_charge_in_the_clean_stack": 0.55}], "distances_across_the_defect_angstrom": {"O224–Si101": 3.26, "O224–Si102": 3.91, "Si101–Si102": 4.13, "Si101–Si109": 4.65, "Si102–Si109": 4.8, "O224–Si109": 5.2}, "new_bonds_angstrom": {"Si101–H240": 1.48, "Si102–H239": 1.48, "Si109–H119": 1.67, "N131–H237": 1.04, "O224–H238": 0.97}, "largest_move_of_a_host_atom_angstrom": {"within 5 Å": 0.99, "beyond": 0.18}, "included_correction_for_periodic_images_eV": 0.34}, {"charge": "+1", "net_spin_moment_mu_B": 1, "atoms": [{"atom": "H237", "bonds_angstrom": {"N131": 1.049}, "iao_charge": 0.33}, {"atom": "H238", "bonds_angstrom": {"O224": 0.973}, "iao_charge": 0.37}, {"atom": "H239", "bonds_angstrom": {"Si102": 1.479}, "iao_charge": -0.08}, {"atom": "H240", "bonds_angstrom": {"Si101": 1.475}, "iao_charge": -0.07}, {"atom": "O224", "bonds_angstrom": {"H238": 0.973, "Si169": 1.638}, "bond_angles_degrees": [112.2], "iao_charge": -0.82, "iao_charge_in_the_clean_stack": -0.91}, {"atom": "Si101", "bonds_angstrom": {"H240": 1.475, "Si116": 2.302, "Si92": 2.304, "Si91": 2.338}, "bond_angles_degrees": [98.6, 102.4, 108.9, 112.0, 113.2, 120.4], "iao_charge": 0.01, "iao_charge_in_the_clean_stack": -0.12}, {"atom": "Si102", "bonds_angstrom": {"H239": 1.479, "Si111": 2.37, "Si94": 2.378, "Si95": 2.379}, "bond_angles_degrees": [96.9, 106.7, 107.5, 107.7, 111.3, 124.8], "iao_charge": 0.07, "iao_charge_in_the_clean_stack": -0.08}, {"atom": "Si109", "bonds_angstrom": {"H119": 1.524, "O222": 1.644, "Si105": 2.355, "Si100": 2.392}, "bond_angles_degrees": [97.2, 100.5, 103.8, 111.1, 113.9, 125.2], "iao_charge": 0.69, "iao_charge_in_the_clean_stack": 0.55}], "distances_across_the_defect_angstrom": {"O224–Si101": 3.26, "O224–Si102": 3.86, "Si101–Si102": 4.1, "Si101–Si109": 4.76, "Si102–Si109": 4.88, "O224–Si109": 5.05}, "new_bonds_angstrom": {"Si101–H240": 1.47, "Si102–H239": 1.48, "Si109–H119": 1.52, "N131–H237": 1.05, "O224–H238": 0.97}, "broken_bonds_angstrom": {"Si112–H119": 2.14}, "largest_move_of_a_host_atom_angstrom": {"within 5 Å": 1.06, "beyond": 0.19}, "hirshfeld_spins": {"Si112": 0.47}, "hyperfine_couplings_MHz": [{"atom": "Si112", "isotope": "Si-29", "isotropic": -84.1, "principal_values": [-216.1, -18.9, -17.2]}, {"atom": "Si109", "isotope": "Si-29", "isotropic": -63.0, "principal_values": [-85.5, -52.0, -51.4]}, {"atom": "O224", "isotope": "O-17", "isotropic": -18.5, "principal_values": [-29.4, -13.1, -13.1]}, {"atom": "Si118", "isotope": "Si-29", "isotropic": -17.2, "principal_values": [-22.4, -16.0, -13.2]}], "included_correction_for_periodic_images_eV": 0.1}, {"charge": "0", "net_spin_moment_mu_B": 0, "atoms": [{"atom": "H237", "bonds_angstrom": {"O224": 0.974}, "iao_charge": 0.38}, {"atom": "H238", "bonds_angstrom": {"Si101": 1.469}, "iao_charge": -0.06}, {"atom": "H239", "bonds_angstrom": {"Si102": 1.478}, "iao_charge": -0.05}, {"atom": "H240", "bonds_angstrom": {"Si109": 1.483}, "iao_charge": -0.12}, {"atom": "O224", "bonds_angstrom": {"H237": 0.974, "Si169": 1.609}, "bond_angles_degrees": [116.2], "iao_charge": -0.86, "iao_charge_in_the_clean_stack": -0.91}, {"atom": "Si101", "bonds_angstrom": {"H238": 1.469, "Si116": 2.307, "Si92": 2.309, "Si91": 2.325}, "bond_angles_degrees": [99.6, 105.1, 106.1, 112.1, 112.9, 120.9], "iao_charge": 0.02, "iao_charge_in_the_clean_stack": -0.12}, {"atom": "Si102", "bonds_angstrom": {"H239": 1.478, "Si111": 2.373, "Si94": 2.376, "Si95": 2.383}, "bond_angles_degrees": [96.9, 106.5, 108.7, 109.1, 109.8, 124.7], "iao_charge": 0.07, "iao_charge_in_the_clean_stack": -0.08}, {"atom": "Si109", "bonds_angstrom": {"H240": 1.483, "O222": 1.639, "Si105": 2.364, "Si100": 2.407}, "bond_angles_degrees": [103.4, 105.0, 105.5, 107.7, 110.9, 122.8], "iao_charge": 0.68, "iao_charge_in_the_clean_stack": 0.55}], "distances_across_the_defect_angstrom": {"O224–Si101": 3.21, "O224–Si102": 3.78, "Si101–Si102": 4.09, "Si101–Si109": 4.11, "Si102–Si109": 4.24, "O224–Si109": 4.3}, "new_bonds_angstrom": {"Si101–H238": 1.47, "Si102–H239": 1.48, "Si109–H240": 1.48, "O224–H237": 0.97}, "largest_move_of_a_host_atom_angstrom": {"within 5 Å": 0.47, "beyond": 0.17}, "included_correction_for_periodic_images_eV": 0.0, "near_atoms_angstrom": {"H238": [-0.39, 0.29, -0.88], "H239": [1.33, 0.47, -0.29], "H240": [0.14, -1.48, 0.14], "O224": [-0.36, 1.13, 1.19], "H237": [-1.31, 0.9, 1.17], "Si101": [-1.63, 0.33, -1.65], "Si102": [2.44, 0.48, -1.26], "Si109": [0.25, -2.95, -0.04], "Si169": [0.28, 1.4, 2.64], "O231": [-1.86, -1.63, 2.38], "O223": [1.88, 1.63, 2.38], "N131": [-3.16, 0.57, 1.33], "Si116": [-3.49, 0.02, -0.32], "O206": [-0.1, 0.05, 3.57], "Si92": [-1.67, -1.65, -2.84], "Si95": [2.22, -1.37, -2.75], "O222": [0.56, -3.54, 1.45], "Si178": [-3.28, -1.07, 1.86], "Si91": [-1.64, 2.38, -2.75], "Si100": [-1.74, -3.51, -1.28], "Si105": [2.19, -3.28, -1.36], "Si94": [2.29, 2.43, -2.59], "N129": [-0.23, 3.01, 3.14], "Si111": [4.41, -0.27, -0.17], "Si165": [-3.61, 1.88, 2.34], "O203": [-2.61, 1.99, 3.67], "O187": [-3.53, 3.16, 1.36]}}], "hydrogen's_vibrations_in_r²SCAN": {"charge": "0", "stretches_with_only_that_bond's_atoms_moving_per_cm": [{"bond": "O224–H237", "length_angstrom": 0.978, "with_H": {"harmonic": 3408, "anharmonic_fundamental": 3100}, "with_D": {"harmonic": 2481, "anharmonic_fundamental": 2319}}, {"bond": "Si109–H240", "length_angstrom": 1.483, "with_H": {"harmonic": 2213, "anharmonic_fundamental": 2148}, "with_D": {"harmonic": 1593, "anharmonic_fundamental": 1559}}], "harmonic_modes_of_its_H_with_all_other_atoms_held_per_cm": [559, 567, 629, 654, 660, 665, 815, 1020, 2181, 2218, 2274, 3311], "their_zero_point_energy_eV": {"H": 0.964, "D": 0.682}}, "higher_forms_with_the_passivant": {"charge +2": {"r²SCAN": [{"eV_higher": 0.5, "net_spin_moment_mu_B": 0, "new_bonds_angstrom": {"Si101–Si102": 2.49, "Si102–H240": 1.49, "Si109–H119": 1.67, "Si111–H239": 1.48, "N131–H237": 1.05, "O224–H238": 0.97}, "broken_bonds_angstrom": {"Si102–Si111": 3.79}}, {"eV_higher": 0.53, "net_spin_moment_mu_B": 0, "new_bonds_angstrom": {"Si101–H240": 1.48, "Si102–H238": 1.47, "Si102–H239": 1.62, "Si109–H119": 1.67, "Si111–H239": 1.64, "O224–H237": 0.98}, "broken_bonds_angstrom": {"Si102–Si111": 3.0}}, {"eV_higher": 0.64, "net_spin_moment_mu_B": 0, "new_bonds_angstrom": {"Si102–H238": 1.49, "Si102–H239": 1.64, "Si109–H240": 1.49, "Si111–H239": 1.69, "O224–H237": 0.98}, "broken_bonds_angstrom": {"Si102–Si111": 3.07}}, {"eV_higher": 1.07, "net_spin_moment_mu_B": 0, "new_bonds_angstrom": {"Si101–H237": 1.47, "Si102–H239": 1.48, "Si109–H119": 1.68, "O206–H240": 0.98, "O224–H238": 1.0}}, {"eV_higher": 1.51, "net_spin_moment_mu_B": 0, "new_bonds_angstrom": {"Si101–H238": 1.49, "Si109–H240": 1.49, "O223–H239": 0.99, "O224–H237": 0.99}}, {"eV_higher": 2.87, "net_spin_moment_mu_B": 0, "new_bonds_angstrom": {"Si101–O224": 1.79, "Si102–H237": 1.48, "Si109–H240": 1.49, "O206–H238": 0.97, "O222–H239": 0.98}}, {"eV_higher": 3.47, "net_spin_moment_mu_B": 0, "new_bonds_angstrom": {"Si101–Si109": 2.59, "Si102–H238": 1.49, "O206–H239": 0.98, "O222–H240": 0.96, "O224–H237": 1.0}, "broken_bonds_angstrom": {"Si109–O222": 2.84}}, {"eV_higher": 4.16, "net_spin_moment_mu_B": 0, "new_bonds_angstrom": {"Si102–H238": 1.48, "Si109–H119": 1.68, "O206–H239": 0.97, "O224–H237": 1.03, "O231–H240": 0.99}, "broken_bonds_angstrom": {"Si169–O206": 2.88}}]}, "charge +1": {"r²SCAN": [{"eV_higher": 0.21, "net_spin_moment_mu_B": 1, "new_bonds_angstrom": {"Si102–H238": 1.48, "Si102–H239": 1.65, "Si109–H240": 1.49, "Si111–H239": 1.65, "O224–H237": 0.98}, "broken_bonds_angstrom": {"Si102–Si111": 3.06}}, {"eV_higher": 0.25, "net_spin_moment_mu_B": 1, "new_bonds_angstrom": {"Si101–H238": 1.65, "Si102–H238": 1.82, "Si102–H239": 1.73, "Si109–H240": 1.49, "Si111–H239": 1.65, "O224–H237": 0.98}, "broken_bonds_angstrom": {"Si102–Si111": 3.17}}, {"eV_higher": 1.1, "net_spin_moment_mu_B": 1, "new_bonds_angstrom": {"Si101–H238": 1.49, "Si109–H240": 1.49, "O223–H239": 1.0, "O224–H237": 0.99}}]}, "charge 0": {"r²SCAN": [{"eV_higher": 0.29, "net_spin_moment_mu_B": 0, "new_bonds_angstrom": {"Si101–H240": 1.47, "Si102–H238": 1.48, "Si109–H119": 1.49, "Si112–H239": 1.49, "O224–H237": 0.98}, "broken_bonds_angstrom": {"Si112–H119": 2.32}}, {"eV_higher": 0.46, "net_spin_moment_mu_B": 0, "new_bonds_angstrom": {"Si101–Si102": 2.46, "Si102–H238": 1.47, "Si109–H240": 1.49, "Si111–H239": 1.47, "O224–H237": 0.98}, "broken_bonds_angstrom": {"Si102–Si111": 3.79}}, {"eV_higher": 0.94, "net_spin_moment_mu_B": 0, "new_bonds_angstrom": {"Si101–O224": 1.65, "Si102–H239": 1.48, "Si109–H240": 1.49, "Si169–H237": 1.45, "O224–H238": 0.96}, "broken_bonds_angstrom": {"Si169–O224": 3.64}}, {"eV_higher": 1.38, "net_spin_moment_mu_B": 0, "new_bonds_angstrom": {"Si101–H238": 1.55, "Si102–H239": 1.74, "Si109–H240": 1.49, "Si111–H239": 1.58, "O224–H237": 0.98}, "broken_bonds_angstrom": {"Si102–Si111": 3.11}}, {"eV_higher": 1.41, "net_spin_moment_mu_B": 0, "new_bonds_angstrom": {"Si101–H238": 1.52, "Si102–H239": 1.71, "Si109–H240": 1.49, "Si111–H239": 1.58, "O224–H237": 0.99}, "broken_bonds_angstrom": {"Si102–Si111": 3.09}}, {"eV_higher": 1.57, "net_spin_moment_mu_B": 0, "new_bonds_angstrom": {"Si101–H240": 1.47, "Si102–H239": 1.48, "Si109–H119": 1.49, "N131–H237": 1.06, "O224–H238": 1.02}, "broken_bonds_angstrom": {"Si112–H119": 2.61}}]}}, "charges_tried_and_not_held_with_the_passivant": {"r²SCAN": {"+6": "a hole lay in the stack's own filled states, wholly or in part", "+5": "a hole lay in the stack's own filled states, wholly or in part", "+4": "a hole lay in the stack's own filled states, wholly or in part", "+3": "a hole lay in the stack's own filled states, wholly or in part"}}, "run_times": ["r²SCAN relaxation in our DFT code, 88 runs (235 to 237 atoms): 60 to 1,335 s each on 16 vCPUs (AMD EPYC, AMD EPYC 9755, AMD EPYC 9R45, Intel Xeon, Intel Xeon 6975P-C).", "search of the defect's forms with the learned potential PET-MAD, 6 runs (235 to 239 atoms): 259 to 542 s each on 16 vCPUs (AMD EPYC, Intel Xeon).", "r²SCAN single point with a search for lower states in our DFT code, 11 runs (235 to 237 atoms): 93 to 1,164 s each on 16 vCPUs (AMD EPYC, Intel Xeon).", "r²SCAN rough single points on the proposed forms in our DFT code, 21 runs (235 to 239 atoms): 29 to 181 s each on 16 vCPUs (AMD EPYC, AMD EPYC 9755, Intel Xeon, Intel Xeon 6975P-C, Intel Xeon Platinum 8488C).", "relaxations with a learned potential, and not DFT, 22 runs (235 to 239 atoms): 3 to 20 s each on one shared H100.", "r²SCAN relaxation in our DFT code, 52 runs (235 to 239 atoms): 10 to 58 s each on one H100.", "HSE06 relaxation in our DFT code, 4 runs (236 to 237 atoms): 244 to 1,183 s each on 16 vCPUs (AMD EPYC, Intel Xeon).", "HSE06 single point with a search for lower states in our DFT code (236 atoms): 29 s on one H200.", "HSE06 relaxation in our DFT code, 13 runs (235 to 239 atoms): 15 to 37 s each on one H100.", "HSE06 single point with a search for lower states in our DFT code, 8 runs (235 to 239 atoms): 29 to 40 s each on one H100.", "HISS single point with a search for lower states in our DFT code, 8 runs (235 to 239 atoms): 44 to 73 s each on one H100.", "HISS single point with a search for lower states in our DFT code (236 atoms): 48 s on one H200.", "TASK single point with a search for lower states in our DFT code, 8 runs (235 to 239 atoms): 12 to 20 s each on one H100.", "TASK single point with a search for lower states in our DFT code (236 atoms): 90 s on 16 vCPUs (AMD EPYC).", "r²SCAN single point with a search for lower states in our DFT code, 5 runs (239 atoms): 13 to 16 s each on one H100.", "r²SCAN displacements of hydrogen in our DFT code (239 atoms): 1,342 s on 16 vCPUs (Intel Xeon 6975P-C).", "HSE06 single point with a search for lower states in our DFT code, 3 runs (237 atoms): 713 to 1,080 s each on 32 vCPUs (Intel Xeon)."]}